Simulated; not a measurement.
{"formula": "Hg2ReBr8", "space_group": "C2/m", "property": "effective masses", "method": {"name": "r²SCAN+rVV10 without spin–orbit coupling or phonons, as the bare bands' conductivity masses, averaged over each edge's carriers at 300 K", "program": "The DFT code and BoltzTraP2 26.3.1"}, "notes": ["The layers lie in the bc plane.", "A carrier's mass is the harmonic mean over directions.", "The distance to the next band is the least at one k-point, among the states within 0.1 eV of the edge.", "The masses are averaged over magnetic domains.", "Spin–orbit coupling on its heavy atoms can change the masses markedly.", "The moments are held in their order, which a real crystal may have lost at 300 K. Another order, even of nearly the same energy, can halve or double a heavy mass.", "The remaining notes are on the crystal's structure and ground state.", "Without a U, the gap in r²SCAN+rVV10 of a compound with moments on an open d shell can be several times too narrow.", "With spin–orbit coupling a gap in r²SCAN+rVV10 is usually too narrow, so it needn't be nearer the real one than the gap without.", "The magnetic orders were compared without spin–orbit coupling, which is strong on Re, and can change which is lowest.", "r²SCAN+rVV10 can choose the wrong magnetic order, or give one to a crystal that really has none."], "caution": "Some of these results are doubtful; see the notes after them.", "structure": {"cell": {"a": 12.357, "b": 8.116, "c": 6.692, "beta": 89.52}, "sites": [["Hg", "4h", 0, -0.2816, 0.5], ["Re", "2a", 0, 0, 0], ["Br", "4i", 0.1212, 0, 0.6965], ["Br", "4i", 0.359, 0, 0.346], ["Br", "8j", 0.1177, 0.2193, 0.1502]], "relaxed_in": "r²SCAN+rVV10", "starting_structure": "a calculated one from the Alexandria database"}, "values": {"electron_mass_mₑ": 18, "electron_masses_by_direction_mₑ": {"along b": 16, "at 6° from [101]": 17, "at 22° from the normal to the ab plane": 23}, "electron_mass_within_layers_mₑ": 19, "electron_density_of_states_mass_mₑ": 12, "effective_density_of_conduction_states_at_300_K_per_cm3": 1e+21, "distance_to_the_next_conduction_band_of_its_spin_eV": 0.0, "hole_mass_mₑ": 2.9, "hole_masses_by_direction_mₑ": {"at 5° from [101]": 1.1, "along b": 14, "at 24° from the normal to the ab plane": 27}, "hole_mass_within_layers_mₑ": 7.8, "hole_density_of_states_mass_mₑ": 5.3, "effective_density_of_valence_states_at_300_K_per_cm3": 3e+20, "distance_to_the_next_valence_band_of_its_spin_eV": 0.23}, "ground_state": {"method": "r²SCAN+rVV10", "program": "dft", "energy_above_hull_meV_per_atom": 16, "magnetic_order": "antiferromagnetic"}, "notes_on_the_results": {"notes": ["The gap of these bands, 1.26 eV, is well under HSE06's, 2.14, so their edges may be other states than the real ones, or have other shapes.", "The magnetic cell is twice as large as the crystal's primitive cell. That folds the bands, so the next band can be the same one, brought from another wavevector."], "on_the_method": {"known_error": "We have no test on magnets or on bands as narrow as its electrons', whose masses depend strongly on the functional, and whose real carriers often hop as small polarons."}}, "run_times": {"this_property": ["r²SCAN+rVV10 single point with band energies, 5 runs (22 atoms, 75 k-points, spin-polarised): from 43 s (bands at 43 k-points) to 4.8 min (bands at 320 k-points) on 16 vCPUs (Intel Xeon), summing to 12 min.", "BoltzTraP2, band interpolation and Boltzmann transport (22 atoms, 10 bands, 337 irreducible k-points): 4 s on 4 vCPUs (AMD EPYC).", "Together these used 3.2 vCPU-hours."]}}